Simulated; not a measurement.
{"material": "Ag(111) on B-ended ScB₂(11−21) (aluminium diboride structure)", "family": "metal films on borides", "design": {"metal": "Ag(111)", "substrate": "ScB2(11-21):B"}, "interface": "Ag(111) on B-ended ScB₂(11−21) (aluminium diboride structure)", "metal_structure": "fcc", "model": "A clean film on a clean face, at 0 K. It is strained to a common cell with at least six of its atoms to a layer, and never to a smaller one or a multiple of that, even where the two lattices match, so it usually meets the face at many different sites. The work of adhesion is the work to part them, or twice the metal's surface energy if that is less. The contact angle follows from it by the Young–Dupré equation.", "method": "r²SCAN+rVV10 with PAW at 450 eV, in the DFT code. The learned potential PET-MAD searched for the face's reconstruction and the film's placing, and DFT relaxed the lowest that it found, with the ceramic's lower half held and the film's outer layers rigid. There is no dipole correction. Each material's crystal and surface energy, and an insulator's band edges, were calculated once beforehand, and aren't among this design's timed runs.", "check_against_measurements": {"summary": "The work of adhesion was compared with published wetting, mostly read at second hand (Samsonov 1973, Passerone 2006 and 2007, and others). Nearly all is of liquid drops, whose works were divided by 0.78, the median ratio of the liquids' measured tensions to the calculated surface energies. On 18 pairs, changes were 1.21 J/m² off, against 1.36 for predicting none. All 18 were calculated to wet fully, though 13 were measured at over 90°, perhaps on oxidised faces. Each value is then twice the metal's surface energy, whatever the substrate. With one disputed pair, Cu on TiB₂, the method is no better than predicting no change. The height is unchecked. Those pairs are all on TiB₂, ZrB₂ and HfB₂, so the other borides are unchecked, as are films of Sb, Bi and compounds.", "properties": {"work of adhesion": {"bar": "missed, with an error in a change of 1.21 J/m² where at most 0.45 was allowed, and 55% of signs right where 80% were needed", "least_change_taken_as_resolved": "1.3 J/m²"}}}, "warnings": ["This face's ending names its highest atoms, or an ionic crystal's highest cation, which needn't make up its whole outer plane."], "caution": "Some of these results are doubtful; see the notes after them.", "work_of_adhesion_J_per_m2": 2.48, "work_to_part_J_per_m2": 2.54, "work_to_part_before_sides_relax_J_per_m2": 3.66, "work_to_part_by_PET_MAD_J_per_m2": 2.17, "given_back_as_sides_relax_J_per_m2": {"film": 0.74, "ceramic": 0.38}, "contact_angle_degrees": 0, "metal_surface_energy_J_per_m2": 1.24, "ceramic_surface_energy_mean_of_both_faces_J_per_m2": 3.21, "first_layer_above_highest_ceramic_atom_angstrom": 1.62, "first_layer_to_nearest_ceramic_atom": {"Ag–B": {"least_angstrom": 2.26, "mean_angstrom": 2.38, "film_atoms": 12, "film_atoms_near_the_least": 12, "near_means_within_angstrom": 0.35}, "Ag–Sc": {"least_angstrom": 2.94, "mean_angstrom": 3.09, "film_atoms": 12, "film_atoms_near_the_least": 10, "near_means_within_angstrom": 0.35}}, "in_the_top_angstrom_of_a_cell_of_the_bare_face": "2 B and 1 Sc", "area_angstrom2": 83.8, "film_principal_strains": [0.029, -0.0565], "angle_as_laid_between_film_shortest_in_plane_bond_and_face_shortest_repeat_degrees": 7.3, "k_mesh": [5, 2, 1], "crystals": ["ScB₂ is indexed in P6/mmm, with a = 3.139 Å, c = 3.518 Å, as DFT relaxed it. It started from the Crystallography Open Database's entry 1510831, which PET-MAD relaxed first."], "structure_relaxed_by_PET_MAD": {"cell_angstrom": [[3.136, 4.443, 0.0], [-12.589, 8.885, 0.0], [0.0, 0.0, 28.054]], "elements": ["B", "B", "B", "B", "B", "B", "B", "B", "Sc", "Sc", "Sc", "Sc", "B", "B", "B", "B", "B", "B", "B", "B", "Sc", "Sc", "Sc", "Sc", "B", "B", "B", "B", "B", "B", "B", "B", "Sc", "Sc", "Sc", "Sc", "B", "B", "B", "B", "B", "B", "B", "B", "Sc", "Sc", "Sc", "Sc", "B", "B", "B", "B", "B", "B", "B", "B", "Sc", "Sc", "Sc", "Sc", "B", "B", "B", "B", "B", "B", "B", "B", "Sc", "Sc", "Sc", "Sc", "Ag", "Ag", "Ag", "Ag", "Ag", "Ag", "Ag", "Ag", "Ag", "Ag", "Ag", "Ag", "Ag", "Ag", "Ag", "Ag", "Ag", "Ag", "Ag", "Ag", "Ag", "Ag", "Ag", "Ag", "Ag", "Ag", "Ag", "Ag", "Ag", "Ag", "Ag", "Ag", "Ag", "Ag", "Ag", "Ag", "Ag", "Ag", "Ag", "Ag", "Ag", "Ag", "Ag", "Ag", "Ag", "Ag", "Ag", "Ag"], "positions_angstrom": [[-2.785, 4.257, 13.292], [-4.382, 8.694, 13.279], [-9.054, 8.702, 13.231], [1.959, 4.286, 13.22], [-1.801, 5.616, 13.237], [-6.542, 5.606, 13.221], [-8.103, 10.084, 13.29], [-0.228, 1.217, 13.278], [-2.064, 8.114, 12.73], [-6.789, 8.099, 12.702], [-8.357, 12.558, 12.732], [-0.472, 3.686, 12.703], [-0.822, 6.129, 11.891], [-5.542, 6.113, 11.898], [-7.12, 10.565, 11.897], [0.774, 1.69, 11.908], [-2.908, 3.17, 11.899], [-4.49, 7.588, 11.911], [-9.207, 7.606, 11.892], [1.815, 3.173, 11.898], [1.562, 5.571, 11.192], [-3.163, 5.56, 11.211], [-4.748, 9.993, 11.192], [-9.454, 10.006, 11.21], [-1.832, 3.521, 10.504], [-3.414, 7.953, 10.508], [-8.13, 7.957, 10.497], [-9.702, 12.406, 10.502], [-0.79, 4.994, 10.5], [-5.509, 4.985, 10.504], [-7.09, 9.431, 10.505], [-11.796, 9.436, 10.509], [-4.198, 2.967, 9.775], [-5.778, 7.404, 9.775], [-10.494, 7.406, 9.774], [0.52, 2.966, 9.775], [0.244, 5.374, 9.064], [-4.471, 5.374, 9.064], [-6.051, 9.817, 9.064], [-10.766, 9.817, 9.064], [-1.846, 2.413, 9.064], [-3.426, 6.855, 9.064], [-8.141, 6.855, 9.064], [-9.72, 11.298, 9.064], [-0.516, 0.364, 8.363], [-2.096, 4.807, 8.363], [-6.81, 4.807, 8.363], [-8.39, 9.25, 8.363], [-2.374, 7.225, 7.606], [-7.089, 7.225, 7.606], [-8.668, 11.668, 7.606], [-0.794, 2.782, 7.606], [-4.467, 4.26, 7.607], [-6.047, 8.702, 7.607], [-10.762, 8.702, 7.607], [0.248, 4.26, 7.607], [-3.152, 2.225, 6.86], [-4.732, 6.668, 6.86], [-9.447, 6.668, 6.86], [1.563, 2.225, 6.86], [1.367, 4.654, 6.289], [-3.348, 4.654, 6.289], [-4.927, 9.096, 6.289], [-9.642, 9.096, 6.289], [-0.79, 1.596, 6.289], [-2.37, 6.038, 6.289], [-7.085, 6.038, 6.289], [-8.664, 10.481, 6.289], [-5.724, 4.04, 5.5], [-7.304, 8.483, 5.5], [-12.018, 8.483, 5.5], [-1.009, 4.04, 5.5], [-5.685, 10.633, 13.903], [-5.371, 12.966, 15.424], [-7.926, 11.362, 15.457], [-10.471, 13.034, 15.48], [-7.228, 15.036, 13.977], [-9.603, 15.743, 15.353], [-11.945, 15.123, 13.897], [-13.378, 16.988, 15.456], [-10.88, 18.468, 15.427], [-13.477, 19.542, 13.983], [-3.227, 9.923, 15.479], [-2.371, 12.654, 15.355], [-4.949, 9.369, 17.822], [-3.412, 11.608, 17.769], [-6.32, 11.955, 17.814], [-9.174, 12.316, 17.852], [-4.724, 14.168, 17.845], [-7.557, 14.509, 16.982], [-10.518, 14.851, 17.82], [-13.41, 15.282, 17.818], [-8.977, 17.096, 17.766], [-11.824, 17.48, 17.847], [-14.696, 17.853, 17.853], [-13.079, 20.034, 16.96], [-3.668, 8.41, 20.201], [-2.1, 10.631, 20.201], [-4.982, 11.001, 20.201], [-7.864, 11.371, 20.201], [-3.414, 13.222, 20.201], [-6.296, 13.593, 20.201], [-9.178, 13.963, 20.201], [-12.06, 14.333, 20.201], [-7.61, 16.184, 20.201], [-10.492, 16.554, 20.201], [-13.374, 16.925, 20.201], [-11.807, 19.146, 20.201], [-6.465, 10.384, 22.554], [-4.898, 12.605, 22.554], [-7.78, 12.976, 22.554], [-10.662, 13.346, 22.554], [-6.212, 15.197, 22.554], [-9.094, 15.567, 22.554], [-11.976, 15.937, 22.554], [-14.858, 16.308, 22.554], [-10.408, 18.159, 22.554], [-13.29, 18.529, 22.554], [-3.583, 10.014, 22.554], [-2.015, 12.235, 22.554]]}, "structure_relaxed_by_DFT": {"cell_angstrom": [[3.136, 4.443, 0.0], [-12.589, 8.885, 0.0], [0.0, 0.0, 28.054]], "elements": ["B", "B", "B", "B", "B", "B", "B", "B", "Sc", "Sc", "Sc", "Sc", "B", "B", "B", "B", "B", "B", "B", "B", "Sc", "Sc", "Sc", "Sc", "B", "B", "B", "B", "B", "B", "B", "B", "Sc", "Sc", "Sc", "Sc", "B", "B", "B", "B", "B", "B", "B", "B", "Sc", "Sc", "Sc", "Sc", "B", "B", "B", "B", "B", "B", "B", "B", "Sc", "Sc", "Sc", "Sc", "B", "B", "B", "B", "B", "B", "B", "B", "Sc", "Sc", "Sc", "Sc", "Ag", "Ag", "Ag", "Ag", "Ag", "Ag", "Ag", "Ag", "Ag", "Ag", "Ag", "Ag", "Ag", "Ag", "Ag", "Ag", "Ag", "Ag", "Ag", "Ag", "Ag", "Ag", "Ag", "Ag", "Ag", "Ag", "Ag", "Ag", "Ag", "Ag", "Ag", "Ag", "Ag", "Ag", "Ag", "Ag", "Ag", "Ag", "Ag", "Ag", "Ag", "Ag", "Ag", "Ag", "Ag", "Ag", "Ag", "Ag"], "positions_angstrom": [[-2.796, 4.256, 13.29], [-4.387, 8.694, 13.273], [-9.055, 8.709, 13.216], [1.959, 4.288, 13.208], [-1.81, 5.615, 13.216], [-6.543, 5.603, 13.208], [-8.104, 10.092, 13.291], [-0.231, 1.221, 13.274], [-2.073, 8.114, 12.723], [-6.796, 8.103, 12.692], [-8.363, 12.562, 12.723], [-0.483, 3.69, 12.692], [-0.838, 6.134, 11.872], [-5.56, 6.12, 11.876], [-7.135, 10.578, 11.879], [0.756, 1.701, 11.891], [-2.928, 3.179, 11.88], [-4.509, 7.603, 11.89], [-9.219, 7.62, 11.871], [1.801, 3.188, 11.877], [1.556, 5.572, 11.182], [-3.165, 5.558, 11.197], [-4.752, 9.995, 11.181], [-9.456, 10.006, 11.198], [-1.836, 3.522, 10.498], [-3.415, 7.956, 10.503], [-8.131, 7.961, 10.49], [-9.705, 12.409, 10.496], [-0.795, 4.994, 10.49], [-5.514, 4.988, 10.495], [-7.092, 9.434, 10.498], [-11.799, 9.438, 10.503], [-4.204, 2.967, 9.77], [-5.783, 7.405, 9.773], [-10.498, 7.409, 9.77], [0.515, 2.968, 9.773], [0.244, 5.374, 9.064], [-4.471, 5.374, 9.064], [-6.051, 9.817, 9.064], [-10.766, 9.817, 9.064], [-1.846, 2.413, 9.064], [-3.426, 6.855, 9.064], [-8.141, 6.855, 9.064], [-9.72, 11.298, 9.064], [-0.516, 0.364, 8.363], [-2.096, 4.807, 8.363], [-6.81, 4.807, 8.363], [-8.39, 9.25, 8.363], [-2.374, 7.225, 7.606], [-7.089, 7.225, 7.606], [-8.668, 11.668, 7.606], [-0.794, 2.782, 7.606], [-4.467, 4.26, 7.607], [-6.047, 8.702, 7.607], [-10.762, 8.702, 7.607], [0.248, 4.26, 7.607], [-3.152, 2.225, 6.86], [-4.732, 6.668, 6.86], [-9.447, 6.668, 6.86], [1.563, 2.225, 6.86], [1.367, 4.654, 6.289], [-3.348, 4.654, 6.289], [-4.927, 9.096, 6.289], [-9.642, 9.096, 6.289], [-0.79, 1.596, 6.289], [-2.37, 6.038, 6.289], [-7.085, 6.038, 6.289], [-8.664, 10.481, 6.289], [-5.724, 4.04, 5.5], [-7.304, 8.483, 5.5], [-12.018, 8.483, 5.5], [-1.009, 4.04, 5.5], [-5.71, 10.644, 13.878], [-5.367, 12.946, 15.405], [-7.959, 11.335, 15.443], [-10.448, 13.043, 15.461], [-7.261, 15.069, 13.926], [-9.626, 15.781, 15.344], [-11.965, 15.14, 13.883], [-13.375, 17.03, 15.443], [-10.886, 18.487, 15.405], [-13.524, 19.563, 13.921], [-3.227, 9.927, 15.462], [-2.388, 12.673, 15.345], [-4.93, 9.347, 17.796], [-3.411, 11.599, 17.733], [-6.331, 11.95, 17.773], [-9.178, 12.297, 17.817], [-4.72, 14.153, 17.809], [-7.534, 14.48, 16.837], [-10.48, 14.84, 17.796], [-13.403, 15.288, 17.772], [-8.959, 17.099, 17.732], [-11.806, 17.476, 17.809], [-14.683, 17.859, 17.815], [-13.048, 20.024, 16.838], [-3.658, 8.404, 20.137], [-2.091, 10.625, 20.137], [-4.973, 10.995, 20.137], [-7.855, 11.366, 20.137], [-3.405, 13.217, 20.137], [-6.287, 13.587, 20.137], [-9.169, 13.957, 20.137], [-12.051, 14.327, 20.137], [-7.601, 16.178, 20.137], [-10.483, 16.549, 20.137], [-13.365, 16.919, 20.137], [-11.797, 19.14, 20.137], [-6.456, 10.378, 22.49], [-4.888, 12.6, 22.49], [-7.77, 12.97, 22.49], [-10.652, 13.34, 22.49], [-6.202, 15.191, 22.49], [-9.084, 15.561, 22.49], [-11.966, 15.932, 22.49], [-14.848, 16.302, 22.49], [-10.399, 18.153, 22.49], [-13.281, 18.523, 22.49], [-3.574, 10.008, 22.49], [-2.006, 12.229, 22.49]]}, "work_of_adhesion_is_capped": "The calculated work to part is larger than the metal's own work of cohesion, so the work of adhesion is the latter. The work to part is the interface's, and a margin of under about 0.1 J/m² doesn't settle which would break first.", "notes_on_the_results": {"warnings": ["The first layer's atoms have moved sideways against one another by 0.9 Å in rms, so that layer has turned or rearranged under the rest of the film, and the results are for that structure. In PET-MAD this placing takes 2.17 J/m² to part, against a median of 2.02 for all 16.", "The first layer has been pulled out of shape. For 2 of its 12 Ag, the nearest atom of the film's other layers is 4.15 Å away, against 2.85 Å as it was laid. Parting the film just behind that layer wasn't calculated.", "In every placing that PET-MAD tried, some atom left its layer, so this interface is not abrupt."]}, "run_times": ["search of a film's placings with PET-MAD (120 atoms): 120 s on 16 vCPUs (AMD EPYC).", "r²SCAN+rVV10 relaxation of a slab, 6 runs (48 to 120 atoms): 90 to 1,950 s each on 16 vCPUs (AMD EPYC, Intel Xeon)."]}